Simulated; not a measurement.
{"step": "Al(CH3)3* → Al(CH3)2* + CH3*", "covered_by": "Ni*, 21 in the cell, or 22.4 a nm²", "face": "NiAl(110)", "about": "Part of a network of reactions for the thermal atomic layer deposition of NiAl on itself. The slab was cut from the crystal at rev-vdW-DF2's lattice (a = 2.881 Å), and is 6.2 Å thick, with its lowest 50% of atoms held and Al and Ni outermost. In rev-vdW-DF2 it had the lowest surface energy of 8 endings of 5 low-index faces that aren't polar, each in its smallest cell, at chemical potentials midway between those of the film's equilibria with its two neighbouring solids. In rev-vdW-DF2's tests of this slab with Cl, CO and an adatom, a finer k-mesh than the energies' moved an energy of adsorption by up to 0.02 eV (1.2%), a wider cell (where the site was the same) by 0.01 eV (1.1%), and more held layers by 0.04 eV (2.9%), where the percentages are of those energies' mean size.", "method": "Plane-wave PAW DFT in our DFT code. rev-vdW-DF2 made the structures and vibrations, from starts that learned potentials proposed, and r²SCAN+rVV10, optB88-vdW and RPBE are single points on those structures. optB88-vdW is close kin to rev-vdW-DF2, so their agreement shows little. RPBE has no dispersion, so it binds large fragments too weakly, to the slab and to each other. A star marks what is adsorbed. Energies are electronic, with no zero-point energy unless they say so. PET-MAD ran with D3 dispersion. The slab is Al32Ni32, with its lowest 32 atoms held, in a cell of 0.94 nm² by 25 Å, with a dipole correction. Its k-mesh is 2×2 shifted for structures and 3×3 for energies, which are extrapolated from a Gaussian smearing of 0.2 eV. Each energy had a search for lower electronic states. rev-vdW-DF2's also tested for a magnet, and the other methods have spin only where it found one. But r²SCAN+rVV10, which favours magnets, was tried with spin on this layer in any case. In a bond or a structure the slab's atoms are marked (s) and the layer's (l), and z is from the slab's highest atom under the layer alone. Atoms count as bonded within 1.22 times the sum of their covalent radii plus 0.1 Å, and hollows of different stacking aren't told apart. Wavenumbers are with the slab held still, so by the reduced mass the stretch of a bond to one of its atoms is too low, by up to about half where that atom is much the lighter. The layer is held still too, so the stretch of a heavy atom's bond to one of its light atoms can be several times too low. The layer serves as the surface. Its atoms stay near their places in the lowest arrangement found in which all touch the slab, and none of the slab's moves by over about 1.8 Å. Each energy is taken against that layer alone. Whatever the equation names is added to the whole layer. Whether such a layer would form, or last at a process's temperature, isn't tested here. Each reactant and product is at its lowest found, in a cell of its own with the whole layer.", "the_layer_alone_in_rev-vdW-DF2": {"copies_by_their_bonds": {"Ni to 1 Al and 1 Ni": 8, "Ni to 2 Al and 1 Ni": 6, "Ni to 1 Al": 4, "Ni to 2 Al and 2 Ni": 2, "Ni to 1 Ni": 1}, "contacts_of_bonding_length_between_copies": {"Ni–Ni": 63}}, "search": "The learned potential PET-MAD began 18 scans and 40 guesses with the bonds half made, and refined the lowest. DFT tried 3 of its lowest paths, and a lower one may exist. Moves between sites are taken to be faster than the step.", "known_errors": ["Against 15 barriers of small molecules on Ru, Rh, Ir and NiAl, derived from measurements (three are those of functionals that match molecular beams, one of them RPBE), the mean absolute error was 0.41 eV (46% of the mean size) in rev-vdW-DF2, 0.50 (55%) in r²SCAN+rVV10, 0.35 (39%) in optB88-vdW and 0.16 (18%) in RPBE. On average rev-vdW-DF2 put the 7 from the gas 0.56 eV (77%) too low, the 5 splittings on the surface 0.29 eV (31%) too low and the 3 recombinations 0.28 eV (22%) too high. In rev-vdW-DF2, 29 differences between them of over 0.2 eV (0.87 on average) were 58% off, and 86% had the right sign. So rev-vdW-DF2 missed our pass mark (0.2 eV and 25%, with differences under 50% off and 85% right in sign). RPBE met it. Trends between faces are barely tested. No measured case had a halogen, a precursor or a large ligand, or was on Mo or a silicide.", "In all 26 whole reactions that were checked against tabulated enthalpies (of metal halides, carbonyls and RuO₄), all four methods put the way from the gaseous precursor to the film too far uphill, by a mean 1.6 to 1.9 eV a molecule (47% to 57% of the mean size). Their spread doesn't show this error, and how it's shared among the steps is unknown.", "That check is of clean faces. Among spectators only two values were checked, water's binding among O on Ru and CO's barrier to burning among O on Rh (with 0.44 of a layer, against the measured 0.5), and the mean absolute error was 0.18 eV (20% of the mean size) in rev-vdW-DF2, 0.33 (37%) in r²SCAN+rVV10, 0.18 (21%) in optB88-vdW and 0.27 (30%) in RPBE. These are too few for a pass.", "A lower arrangement may exist. A fragment that is no step's reactant has seldom had such a start.", "Of 161 random states and tops on covered faces, a search twice as long from another seed found one lower by over 0.1 eV for 29 (18%), by 1.12 eV at most, and only a higher one for 25. It found one for 1 of the 2 that had none.", "In 14 random cases with no spin in the narrower cells, VASP's r²SCAN+rVV10 gave the saddles' heights over their two ends within 0.008 eV of this program's on average (1.0% of their mean size), and 0.04 eV at worst."], "outcome": "The top is a saddle that was converged on DFT's forces, with a negative curvature along its mode. DFT relaxations from its two sides gave the structures before and after it. Those could stop at 0.05 eV/Å, so either may be a shelf and no true minimum.", "top_above_the_reactants_eV": {"covered": {"rev-vdW-DF2": 0.13, "r²SCAN+rVV10": 0.12, "optB88-vdW": 0.28, "RPBE": 0.77, "range": "0.65 eV, 200% of their mean size (0.16 eV without RPBE)"}, "clean": {"rev-vdW-DF2": 0.13, "r²SCAN+rVV10": 0.06, "optB88-vdW": 0.21, "RPBE": 0.19}}, "top_above_the_free_molecule_eV": {"covered": {"rev-vdW-DF2": -2.12, "r²SCAN+rVV10": -2.47, "optB88-vdW": -2.09, "RPBE": -1.07, "range": "1.40 eV, 72% of their mean size (0.38 eV without RPBE)", "signs": "agree"}, "clean": {"rev-vdW-DF2": -0.78, "r²SCAN+rVV10": -1.02, "optB88-vdW": -0.73, "RPBE": 0.24}}, "top_above_the_products_eV": {"covered": {"rev-vdW-DF2": 0.34, "r²SCAN+rVV10": 0.34, "optB88-vdW": 0.42, "RPBE": 0.71, "range": "0.37 eV, 82% of their mean size (0.08 eV without RPBE)"}, "clean": {"rev-vdW-DF2": 0.24, "r²SCAN+rVV10": 0.33, "optB88-vdW": 0.2, "RPBE": 0.27}}, "reaction_energy_eV": {"covered": {"rev-vdW-DF2": -0.2, "r²SCAN+rVV10": -0.22, "optB88-vdW": -0.14, "RPBE": 0.06, "range": "0.28 eV, 181% of their mean size (0.08 eV without RPBE)", "signs": "differ, but only by RPBE's"}, "clean": {"rev-vdW-DF2": -0.11, "r²SCAN+rVV10": -0.26, "optB88-vdW": 0.0, "RPBE": -0.08}}, "rise_of_the_top_from_the_clean_face_eV": {"rev-vdW-DF2": -1.33, "r²SCAN+rVV10": -1.45, "optB88-vdW": -1.36, "RPBE": -1.31, "range": "0.14 eV, 10% of their mean size (0.12 eV without RPBE)", "signs": "agree"}, "rates": {"about": "By transition-state theory, at kT/h over the highest in free energy of the top and the two sides, with no tunnelling, diffusion or count of equivalent paths. Where two fragments meet, a constant is per site, and is to be multiplied by both coverages. The adsorbate's atoms vibrate harmonically on a rigid slab, with imaginary modes and those under 50 cm⁻¹ raised to that, which understates the entropy of what is loosely bound. They leave out the layer's own vibrations and the entropy of its arrangements.", "°C": [200, 300, 400], "forward": {"rev-vdW-DF2_zero_point_change_to_the_top_eV": -0.02, "rev-vdW-DF2_prefactor_over_the_top_at_300_°C_per_s": "7.3e+12", "log10_rate_constant_per_s": {"rev-vdW-DF2": [11.6, 11.8, 12.0], "r²SCAN+rVV10": [11.7, 11.9, 12.1], "optB88-vdW": [10.1, 10.6, 10.9], "RPBE": [4.8, 6.2, 7.2], "range": [6.9, 5.7, 4.9], "range_without_RPBE": [1.6, 1.3, 1.2]}}, "backward": {"rev-vdW-DF2_zero_point_change_to_the_top_eV": 0.0, "rev-vdW-DF2_prefactor_over_the_top_at_300_°C_per_s": "1.9e+11", "log10_rate_constant_per_s": {"rev-vdW-DF2": [7.7, 8.3, 8.7], "r²SCAN+rVV10": [7.6, 8.2, 8.7], "optB88-vdW": [6.8, 7.5, 8.1], "RPBE": [3.7, 5.0, 5.9], "range": [4.0, 3.3, 2.8], "range_without_RPBE": [0.9, 0.8, 0.6]}}, "from_the_gas": {"about": "Of an ideal gas that is trapped at every collision, and then either leaves or takes this step, on 15 sites a nm².", "collisions_per_site_and_s_at_10_Pa": [9500.0, 8600.0, 8000.0], "log10_chance_per_collision": {"rev-vdW-DF2": [0.0, 0.0, 0.0], "r²SCAN+rVV10": [0.0, 0.0, 0.0], "optB88-vdW": [0.0, 0.0, 0.0], "RPBE": [0.0, 0.0, 0.0], "range": [0.0, 0.0, 0.0], "range_without_RPBE": [0.0, 0.0, 0.0]}}}, "in_rev-vdW-DF2": {"apart": {"Al(CH3)3*": "Al to 6 Ni; C to 1 Ni (×3); H to 1 Ni", "Al(CH3)2*": "Al to 4 Ni; C to 1 Ni", "CH3*": "C to 2 Ni"}, "along_the_path": {"before": {"eV_against_the_top_on_the_structures_mesh": -0.01, "parting_Al1–C2_Å": 2.42, "bonded": "Al to 6 Ni; C to 1 Ni (×3); H to 1 Ni (×2)"}, "top": {"eV_against_the_top_on_the_structures_mesh": 0.0, "parting_Al1–C2_Å": 2.69, "bonded": "Al to 6 Ni; C to 1 Ni (×3); H to 1 Ni"}, "after": {"eV_against_the_top_on_the_structures_mesh": -0.23, "parting_Al1–C2_Å": 3.75, "bonded": "Al to 6 Ni; C to 2 Ni; C to 1 Ni (×2); H to 1 Ni"}}, "at_the_top": {"bonds_to_the_slab_Å": {"Al1–Ni(l)": [2.46, 2.49, 2.57, 2.59, 2.6, 2.67], "C2–Ni(l)": [1.94], "C6–Ni(l)": [2.15], "C10–Ni(l)": [2.17], "H12–Ni(l)": [1.79]}, "own_bonds_Å": {"Al1–C6": 2.07, "Al1–C10": 2.06}, "bader_charge_e": 0.58, "bader_charges_e": {"Al1": 2.12, "C2": -0.28, "C6": -0.69, "C10": -0.69}, "work_function_eV": {"the_layer_alone": 5.3, "with_it": 4.4}, "wavenumbers_cm-1": "52i 58 84 94 110 143 165 207 221 229 255 300 450 478 497 568 598 610 621 652 702 1155 1228 1257 1296 1315 1366 1388 1398 1416 2576 2656 2878 2941 2943 2947 3002 3008 3013", "moment_of_the_cell_μB": {"the_layer_alone": 1.29, "with_it": 0}, "structure_Å": "Al1 0.00 0.00 3.54; C2 -2.46 0.21 4.62; H3 -3.20 -0.57 4.84; H4 -1.57 -0.04 5.23; H5 -2.82 1.19 4.96; C6 0.76 1.55 4.69; H7 -0.12 1.81 5.29; H8 1.19 2.57 4.44; H9 1.52 1.08 5.33; C10 0.53 -1.73 4.54; H11 -0.40 -2.05 5.03; H12 0.96 -2.73 4.20; H13 1.26 -1.39 5.29; Ni(l) -0.72 -1.03 1.39; Ni(l) 1.25 2.10 2.66; Ni(l) 1.05 -2.22 2.49; Ni(l) -0.72 1.27 1.43; Ni(l) -2.43 0.22 2.68; Ni(l) 1.36 0.03 1.48"}}, "doubts": ["Some of these results are doubtful; see the notes after them."], "notes_on_the_results": {"doubts": ["Al(CH3)3* moves an atom of the slab or the layer by 1.38 Å, so it doesn't simply lie on the face as that was cut.", "Al(CH3)3* has a moment in r²SCAN+rVV10 that differs from rev-vdW-DF2's by over 2 μB, so that energy may include the slab's own magnetism.", "Al(CH3)3* had the program's warning on its electronic state: unconfirmed state.", "In rev-vdW-DF2 3 of 5 starts of Al(CH3)3* didn't stay as they were. The lowest of those became Al(CH3)2* + CH3*, 0.79 eV below the given state, which may be short-lived.", "Al(CH3)2* has a moment in r²SCAN+rVV10 that differs from rev-vdW-DF2's by over 2 μB, so that energy may include the slab's own magnetism.", "In rev-vdW-DF2 1 of 5 starts of Al(CH3)2* didn't stay as they were. The lowest of those became Al(CH3)* + CH3*, 0.11 eV below the given state, which may be short-lived.", "CH3* moves an atom of the slab or the layer by 1.24 Å, so it doesn't simply lie on the face as that was cut.", "CH3* has a moment in r²SCAN+rVV10 that differs from rev-vdW-DF2's by over 2 μB, so that energy may include the slab's own magnetism.", "CH3* had the program's warning on its electronic state: unconfirmed state.", "The top moves an atom of the slab or the layer by 0.87 Å, so it doesn't simply lie on the face as that was cut.", "The top has a moment in r²SCAN+rVV10 that differs from rev-vdW-DF2's by over 2 μB, so that energy may include the slab's own magnetism.", "The layer alone has a moment in r²SCAN+rVV10 and RPBE that differs from rev-vdW-DF2's by over 2 μB, so that energy may include the slab's own magnetism.", "The layer alone had the program's warning on its electronic state: unconfirmed state."]}, "run_times": ["a search for a fragment's layers with the learned potential PET-MAD (86 atoms): 1,406 s on 16 vCPUs (AMD EPYC).", "anneals by molecular dynamics, and relaxations with a learned potential, and not DFT (85 atoms): 86 s on one shared H100.", "relaxations with a learned potential, and not DFT (85 atoms): 1 s on one shared H100.", "rev-vdW-DF2 relaxation of a slab in our DFT code, 5 runs (85 atoms): 142 to 228 s each on 16 vCPUs (AMD EPYC).", "rev-vdW-DF2 single point on a slab in our DFT code, with a search for lower electronic states, 4 runs (85 to 98 atoms): 182 to 1,116 s each on 16 vCPUs (AMD EPYC, Intel Xeon).", "a search for a fragment's poses with the learned potential PET-MAD (98 atoms): 1,051 s on 16 vCPUs (AMD EPYC).", "a search for a step's saddles with the learned potential PET-MAD (98 atoms): 1,090 s on 16 vCPUs (AMD EPYC).", "rev-vdW-DF2 search for a saddle and its ends in our DFT code, with the learned potential PET-MAD choosing the steps (98 atoms): 1,013 s on 16 vCPUs (AMD EPYC).", "r²SCAN+rVV10 single point on a slab in our DFT code, with a search for lower electronic states, 3 runs (85 to 98 atoms): 130 to 1,963 s each on 16 vCPUs (AMD EPYC, Intel Xeon).", "optB88-vdW single point on a slab in our DFT code, with a search for lower electronic states, 2 runs (85 to 98 atoms): 77 to 643 s each on 16 vCPUs (AMD EPYC, Intel Xeon).", "RPBE single point on a slab in our DFT code, with a search for lower electronic states, 2 runs (85 to 98 atoms): 105 to 316 s each on 16 vCPUs (AMD EPYC, Intel Xeon).", "rev-vdW-DF2 force constants of an adsorbate by finite differences in our DFT code, 3 runs (98 atoms): 418 to 1,460 s each on 16 vCPUs (AMD EPYC, Intel Xeon)."]}